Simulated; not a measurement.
{"formula": "Mg5ZnO6", "space_group": "C2/m", "property": "electronic permittivity and Born charges", "method": {"name": "HSE06 perturbation theory, with the ions held, on the structure from r²SCAN", "program": "dft", "known_error": "In our tests of HSE06 on 19 crystals without moments, the electronic permittivity was typically 2% from the measured one, and at worst 35% too low."}, "notes": ["The indices and the reflectance, at normal incidence, hold well below the gap and above the vibrations, and the polarisability is by Clausius and Mossotti's relation. A single permittivity is a mean over directions, and the single index and the reflectance follow from the mean electronic permittivity. The principal indices are listed lowest first, and the birefringence is their spread.", "Tensors have x along a and y in the plane of a and b, and a Born tensor is that of the atom at its site's listed position, with a row for each direction of the field. An element's sites are numbered in the structure's order.", "The structure's stability wasn't tested in HSE06.", "The remaining notes are on the crystal's structure and ground state.", "The gap in r²SCAN is typically 20 to 30% too narrow, by our tests."], "structure": {"cell": {"a": 5.164, "b": 8.94, "c": 5.163, "beta": 109.51}, "sites": [["Mg", "2a", 0, 0, 0], ["Mg", "4g", 0, 0.3346, 0], ["Mg", "4h", 0, 0.1669, 0.5], ["Zn", "2d", 0, 0.5, 0.5], ["O", "4i", 0.2467, 0, 0.7535], ["O", "8j", 0.2472, 0.1687, 0.2479]], "relaxed_in": "r²SCAN", "starting_structure": "a calculated one from the Alexandria database"}, "values": {"electronic_permittivity": 3.18, "refractive_index": 1.78, "principal_refractive_indices": [1.782, 1.783, 1.783], "birefringence": 0.001, "reflectance_below_the_gap": 0.079, "electronic_polarisability_Å3_per_formula_unit": 11.3, "electronic_permittivity_tensor": [[3.18, 0, 0], [0, 3.18, 0], [0, 0, 3.18]], "born_charges_e": [{"site": "Mg1", "mean": 2.03, "tensor": [[2.08, 0, 0], [0, 1.91, 0], [-0.01, 0, 2.1]]}, {"site": "Mg2", "mean": 2.03, "tensor": [[1.95, 0, 0], [0, 2.04, 0], [0.01, 0, 2.1]]}, {"site": "Mg3", "mean": 1.99, "tensor": [[2.04, 0, 0], [0, 2.04, 0], [0, 0, 1.89]]}, {"site": "Zn", "mean": 2.24, "tensor": [[2.25, 0, 0], [0, 2.25, 0], [0.01, 0, 2.22]]}, {"site": "O1", "mean": -2.04, "tensor": [[-2.12, 0, 0.12], [0, -1.96, 0], [0.12, 0, -2.04]]}, {"site": "O2", "mean": -2.06, "tensor": [[-2.02, 0.09, -0.06], [0.06, -2.1, 0.1], [-0.06, 0.1, -2.06]]}]}, "ground_state": {"method": "r²SCAN", "program": "dft", "energy_above_hull_meV_per_atom": 15, "magnetic_order": "none"}, "run_times": {"this_property": ["HSE06 single point (12 atoms, 3×3×3 k-mesh): 7 s on 16 vCPUs (AMD EPYC).", "HSE06 DFPT permittivity and Born charges with their ground state (12 atoms, 3×3×3 k-mesh, 4×4×4 k-mesh for the field's response in a reduced basis, 3×3×3 k-mesh for the exact exchange in that response): 8.3 min on 16 vCPUs (AMD EPYC).", "Together these used 2.2 vCPU-hours."]}}